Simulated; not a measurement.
{"material": "amorphous P₀.₇Y₀.₃O₁.₆N₀.₄ on GaN", "family": "amorphous insulators on GaN and silicon carbide", "design": {"channel": "GaN", "host": "P", "guest": "Y", "share": 0.3, "nitrogen": 0.2}, "what": "band alignment of amorphous P₀.₇Y₀.₃O₁.₆N₀.₄ on GaN(0001)", "method": "The line-up is the mean of 10 stacks in r²SCAN, and the insulator's edges are the median of 4 vibrating cells in dielectric-dependent PBE0. All were quenched with the learned potential PET-MAD. The channel's edges are HSE06's, with spin–orbit coupling. The code is our DFT code, but for the channel's lattice and spin–orbit shift and the permittivity, which are VASP's. The interfaces are abrupt, with no interlayer. A stack has a gap if r²SCAN gives it over 0.3 eV at its one k-point. The others are averaged in, and the barriers are unsound if they are the majority. The optical permittivity is from r²SCAN in VASP.", "check_against_measurements": {"summary": "Barriers for holes were compared with 18 photoemission values from three groups, mostly of simple oxides on GaN. A change of insulator within one group's values was 0.63 eV off, against 1.03 eV for predicting no change, but among the metal oxides alone it was hardly better than predicting no change. Barriers for electrons failed the same check (1.6 eV off, no better than no change), and oxynitrides, the interface's own dipole and the other properties are unchecked.", "properties": {"barrier for holes": {"bar": "missed, with an error in a change of 0.63 eV, where 0.5 was allowed and predicting no change gives 1.03", "least_change_taken_as_resolved": "0.65 eV"}}, "failed": {"barrier for electrons": "an error in a change of 1.63 eV, against a bar of 0.50 and 1.60 for predicting no change"}}, "known_limit": "Against 12 measured cases on GaN and SiC, ten of this method's conduction edges were within about 0.8 eV, as often high as low. MgO's was about 3 eV too low, and that of an oxide of Al and Ti 1.5 eV too high. So a change in the barrier for electrons between insulators was no better than predicting none.", "caveats": ["By our own rule, a cell is partly crystallised if its cations' strongest Bragg peak is over half a perfect crystal's. Glassy ones have 0.15 to 0.4 of it, and some lie between.", "The hybrid's gaps of these glasses can miss those of real films by about 2 eV either way. Silica's is 9.9 eV against a measured 8.9 (Afanas'ev and Stesmans, 2000), and MgO's barriers on GaN are 2.3 eV for holes and 0.1 for electrons, against a measured 1.2 and 2.8 (Supardan and colleagues, 2019)."], "percent_of_stacks_with_a_gap": 70.0, "channel_gap_ev": 3.154, "values": {"electron_barrier_ev": 3.534, "hole_barrier_ev": 0.78, "insulator_gap_ev": 7.468, "density_g_cm3": 2.954, "optical_permittivity": 2.675}, "standard_errors_of_sampling": {"electron_barrier_ev": 0.291, "hole_barrier_ev": 0.144, "insulator_gap_ev": 0.301, "density_g_cm3": 0.048, "optical_permittivity": 0.044}, "partly_crystallised_but_counted_with_the_rest": {"stacks": "0 of 10", "cells_of_the_glass": "0 of 4"}, "definitions": "The barrier for holes is the channel's valence edge less the insulator's, and that for electrons is the insulator's conduction edge less the channel's. By our own rule, the glass's valence edge passes over one filled level for every 20 anions, which in oxides usually puts it 0.2 to 0.7 eV under the highest, and with nitrogen can put it further. Its conduction edge passes over up to as many empty levels that are spread over fewer than ten atoms.", "run_times": ["r²SCAN and HSE06 on the channel's crystal in our DFT code (4 atoms): 11 s on 16 vCPUs (Intel Xeon).", "melt, quench and vibrations of the glass with PET-MAD, 6 runs (111 atoms): 2,135 to 3,174 s each on 4 vCPUs (AMD EPYC).", "r²SCAN relaxation of the glass in our DFT code, 4 runs (111 atoms): 310 to 670 s each on 16 vCPUs (AMD EPYC, Intel Xeon).", "levels of the glass in our DFT code, once with HSE06 and twice with dielectric-dependent PBE0, 4 runs (111 atoms): 219 to 534 s each on 16 vCPUs (AMD EPYC, Intel Xeon).", "r²SCAN relaxation of the glass in our DFT code, with no result, 2 runs: 648 to 773 s each on 16 vCPUs (AMD EPYC).", "melt and quench of the insulator on the channel with PET-MAD, 10 runs (296 atoms): 713 to 2,652 s each on 16 vCPUs (AMD EPYC, Intel Xeon).", "r²SCAN relaxation of the stack in our DFT code, 10 runs (386 atoms): 620 to 1,582 s each on 16 vCPUs (AMD EPYC, Intel Xeon)."]}